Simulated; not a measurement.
{"formula": "LaB3O6", "space_group": "C2/c", "property": "elastic stiffness", "method": {"name": "r²SCAN, from the stresses under strains of about 1% with the atoms relaxed, at 0 K", "program": "dft", "known_error": "In our tests of r²SCAN on semiconductors and insulators without moments, the bulk modulus was typically 6% from the measured one (167 crystals), and the shear modulus 4%, mostly too high (57)."}, "notes": ["The constants are the independent ones, in Voigt's notation, with x along a and y in the plane of a and b.", "The first three moduli are a polycrystal's, as Hill's means of Reuss's and Voigt's bounds, and they give the sound speeds and the Debye temperature. The hydrostatic bulk modulus is a single crystal's, in the limit of zero pressure. The minimum conductivity is Cahill's estimate of what vibrations alone would carry in the same solid fully disordered, at high temperature, and isn't the crystal's.", "An elastically stable crystal can still have unstable vibrations.", "The remaining notes are on the crystal's structure and ground state.", "The gap in r²SCAN is typically 20 to 30% too narrow, by our tests."], "caution": "Some of these results are doubtful; see the notes after them.", "structure": {"cell": {"a": 9.943, "b": 8.177, "c": 6.515, "beta": 127.09}, "sites": [["La", "4e", 0, 0.1994, 0.25], ["B", "4e", 0, 0.7784, 0.25], ["B", "8f", 0.2264, 0.4304, 0.08], ["O", "8f", 0.1029, 0.3123, 0.9893], ["O", "8f", 0.1062, 0.1142, 0.7163], ["O", "8f", 0.2012, 0.4162, 0.4957]], "relaxed_in": "r²SCAN", "starting_structure": "a measured one from the Crystallography Open Database"}, "values": {"bulk_modulus_GPa": 128, "shear_modulus_GPa": 56.4, "young_modulus_GPa": 147, "poisson_ratio": 0.31, "elastically_stable": true, "elastic_constants_GPa": {"C11": 181, "C12": 84.7, "C13": 108, "C22": 246, "C23": 110, "C33": 205, "C44": 84.8, "C55": 92.3, "C66": 53.3, "C15": 43.4, "C25": 29.3, "C35": 40.1, "C46": 47.2}, "density_g_per_cm3": 4.2, "hydrostatic_bulk_modulus_GPa": 119, "bulk_modulus_bounds_GPa": [119, 138], "shear_modulus_bounds_GPa": [44.7, 68.1], "universal_anisotropy_index": 2.8, "bulk_over_shear_modulus": 2.27, "young_moduli_along_x_y_z_GPa": [115, 182, 122], "linear_compressibilities_along_x_y_z_per_TPa": [4.02, 2.05, 2.34], "longitudinal_sound_speed_km_per_s": 6.96, "transverse_sound_speed_km_per_s": 3.66, "mean_sound_speed_km_per_s": 4.1, "debye_temperature_K": 556, "minimum_lattice_thermal_conductivity_W_per_m_K": 1.7}, "measured": ["Measured: density 4.219 g/cm³ (single crystal, calculated from X-ray cell).", "Measured: density 4.18 g/cm³ (monoclinic, single crystal)."], "ground_state": {"method": "r²SCAN", "program": "dft", "energy_above_hull_meV_per_atom": 7, "magnetic_order": "none"}, "notes_on_the_results": {"notes": ["The crystal is so anisotropic that its polycrystal's shear modulus, and what follows from that, is only a rough guide."]}, "run_times": {"this_property": ["r²SCAN relaxation in a fixed cell for the elastic constants, 9 runs (20 atoms, 100 k-points): from 6 s (2 steps) to 20 s (6 steps) on 16 vCPUs (AMD EPYC), summing to 2.1 min."]}}